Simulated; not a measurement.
{"material": "amorphous SiO₂/largely crystalline HfO₂ with an oxide layer of 50% Al and 50% Y", "family": "dipole layers between amorphous silica and largely crystalline hafnia", "design": {"dopant": "Y", "codopant": "Al", "share": 50}, "added_cations_1e14_per_cm2": {"Al": 3.63, "Y": 3.63}, "method": "Learned potentials made this structure. NEP89 quenched the two films, and PET-MAD relaxed them, and then, with every mass set to 25 u, melted the middle of the stack at 5000 K, held it at 3200 K for 4.5 ps, cooled it to 1400 K in 9 ps and then to 100 K, and relaxed it. r²SCAN at 500 eV (PAW, Γ point, dipole correction) then relaxed it for up to 12 steps, towards 0.12 eV/Å. Atoms tagged 0 stayed where the potentials put them, and those tagged 2 moved as one body. The undoped stacks' and crystalline oxides' values were calculated beforehand in the DFT code, with the same PAW files. A threshold shift is the vacuum step of a blank, which is the same stack with a layer of HfO₂, less this stack's.", "check_against_measurements": "This method missed its check: for six elements, differences between mean shifts were 0.32 V off, where 0.25 was allowed and predicting no change gives 0.44. That supports a large change's direction, and not its size. The other quantities are unchecked. Measured with Al alone, in other stacks: +40 mV for each 10¹⁴/cm² (Suarez-Segovia et al., IEEE Electron Device Letters), and +0.12 V for 0.56 nm of its oxide (Zheng et al., IEEE Transactions on Electron Devices, 2022). Measured with Y alone, in other stacks: −0.14 V for 0.1 nm of its oxide, and −0.22 V for 0.7 nm (Zheng et al., IEEE Transactions on Electron Devices, 2022).", "limits": "There is no silicon channel, gate metal or fixed charge, and the layer was put at the interface by hand. The potentials have no explicit long-range electrostatics. PET-MAD's energies favour large dipoles more than r²SCAN's do, so it probably exaggerates differences between layers. The slab's free faces can set its gap. The melt's height is fixed by an assumed volume for each oxide, which the added thickness mostly repeats.", "note": "This is one small glass. Its step scatters from glass to glass by 0.6 to 1.2 V, depending on the layer, so only the mean of many is a prediction. A state's shares are as the DFT code divides it among the atoms, and another division would give other shares.", "zero_of_the_shifts": "The blank only adds HfO₂ to HfO₂, which should shift nothing, yet its vacuum step lies 0.26 ± 0.05 V from that of the stack with no layer, for an unknown cause. So the zero of these shifts is unsure by about that much, and those from the blank were mostly more negative than the measured ones. This layer's mean shift is negative from the blank and positive from the stack with no layer, so the calculation doesn't show which way it moves a threshold.", "threshold_shift_of_all_cells_V": {"mean": -0.181, "standard_error": 0.07, "cells": 128, "mean_from_the_stack_with_no_layer": 0.084}, "r2SCAN": {"vacuum_step_hafnia_less_silica_eV": -0.888, "slab_gap_eV": 4.255, "highest_filled_state_shares": {"O": 0.95, "Si": 0.03, "Hf": 0.0, "Al": 0.0, "Y": 0.01}, "lowest_empty_state_shares": {"O": 0.4, "Si": 0.0, "Hf": 0.6, "Al": 0.0, "Y": 0.0}, "threshold_shift_V": -0.656, "largest_force_left_eV_per_angstrom": 0.101, "dopants": {"Al": {"effective_coordination_number": 4.07, "oxygen_bond_angstrom": 1.784, "share_of_its_oxygens_on_Si": 0.44, "share_of_its_oxygens_on_Hf": 0.62}, "Y": {"effective_coordination_number": 4.93, "oxygen_bond_angstrom": 2.248, "share_of_its_oxygens_on_Si": 0.53, "share_of_its_oxygens_on_Hf": 0.42}}, "Si_O_Si_bridges": 41, "oxygens_on_one_Si": 14, "O_O_bonds": 0}, "structure_from_the_learned_potentials": {"cell_angstrom": [10.5, 10.5, 29.0], "elements": "O Si Si Si O O O Si O O O O O O O Si O O Si Si O O Si O O Si O O Si O Si O Si O Si O O O Si O O O O O Si Si O O O Si O O O O Si O O Si O O O O O Si O Si O Si Si Si O O O O O Hf O Hf O O Hf Hf Hf Hf Hf O O O Hf O O O O Hf O Hf O O O O O O O O O O O O O Hf O Hf Hf O Hf Hf O O O O Hf Hf O O O Hf O O Hf O Hf Hf Hf O O O Hf O O O O Hf O O Al Al O O O O O O Y Al O Al O Y O O Y Y O O", "tags": "11101010011010101100010010001110100001111110111101101010100001010011101011112111111121212122222122121222122212212221111121112221112222112212212111111111111111111111", "positions_angstrom": [[1.017, 9.906, 15.228], [5.496, 8.911, 10.053], [3.172, 7.009, 9.296], [6.634, 8.382, 7.55], [7.282, 10.497, 12.507], [3.826, 2.789, 8.865], [8.464, 8.334, 11.616], [9.465, 2.589, 8.317], [0.504, 2.255, 7.854], [7.06, 6.925, 13.396], [2.154, 6.566, 8.055], [0.215, 10.23, 7.811], [5.858, 7.786, 11.161], [9.564, 5.928, 6.13], [5.256, 10.301, 10.794], [0.152, 10.073, 6.176], [0.402, 2.862, 11.655], [7.696, 3.529, 11.477], [8.408, 1.641, 5.881], [4.251, 2.934, 7.325], [5.741, 6.997, 7.551], [2.716, 5.085, 17.707], [5.97, 5.375, 7.472], [7.142, 5.053, 6.409], [7.503, 5.933, 10.95], [5.689, 0.572, 6.143], [8.088, 7.968, 7.006], [10.138, 7.206, 8.44], [10.373, 1.54, 10.851], [5.278, 3.982, 10.974], [6.798, 4.543, 10.534], [8.391, 1.663, 7.515], [3.932, 4.01, 10.002], [6.766, 9.087, 8.992], [2.854, 0.858, 6.188], [1.548, 0.157, 5.516], [4.211, 0.313, 5.473], [1.166, 0.955, 10.033], [0.898, 6.483, 9.159], [7.831, 5.923, 16.031], [3.915, 5.581, 9.583], [1.923, 7.517, 13.791], [2.745, 3.747, 11.086], [4.683, 4.481, 7.026], [2.058, 5.902, 13.651], [2.175, 9.297, 16.277], [8.836, 2.091, 13.591], [9.281, 2.172, 9.84], [3.076, 2.492, 6.263], [8.022, 3.412, 13.125], [0.635, 5.01, 9.897], [6.43, 4.784, 8.908], [1.852, 7.267, 10.281], [9.149, 4.119, 7.921], [7.241, 7.276, 11.82], [2.651, 0.53, 7.798], [3.647, 5.647, 13.383], [9.586, 7.378, 6.907], [9.504, 0.503, 5.482], [8.792, 3.213, 5.482], [6.974, 1.133, 5.292], [4.983, 1.446, 12.801], [6.045, 9.573, 6.637], [5.618, 0.039, 12.412], [5.433, 1.809, 7.179], [8.686, 4.574, 6.427], [9.561, 9.503, 13.74], [8.714, 9.772, 12.366], [1.17, 4.239, 11.255], [1.196, 0.878, 8.432], [9.736, 0.28, 11.579], [10.424, 8.464, 6.01], [0.479, 2.165, 15.644], [10.238, 2.753, 18.134], [1.396, 0.044, 19.966], [8.226, 6.506, 17.963], [10.019, 1.345, 21.893], [2.947, 4.043, 19.532], [4.769, 8.0, 20.058], [6.418, 5.19, 17.999], [1.272, 1.365, 18.469], [10.044, 4.143, 19.569], [9.904, 9.311, 19.535], [6.509, 9.159, 19.589], [6.519, 5.124, 23.281], [1.296, 2.742, 20.071], [4.77, 9.076, 23.646], [3.158, 2.323, 18.254], [4.77, 7.708, 22.175], [1.155, 8.022, 19.916], [3.014, 3.873, 21.696], [6.518, 6.591, 21.887], [10.022, 3.873, 21.699], [10.018, 5.122, 23.284], [3.017, 1.344, 21.89], [9.786, 0.826, 14.88], [4.766, 3.826, 23.646], [1.271, 9.072, 23.647], [1.261, 5.284, 19.752], [10.018, 6.592, 21.891], [4.765, 10.442, 19.143], [1.271, 3.826, 23.658], [1.268, 1.015, 23.708], [8.268, 1.019, 23.707], [4.827, 2.701, 20.113], [8.265, 6.27, 23.705], [6.526, 3.871, 21.698], [4.77, 1.017, 23.7], [4.277, 3.585, 15.444], [4.769, 2.458, 22.175], [6.526, 9.121, 21.692], [8.454, 1.582, 17.856], [1.268, 7.707, 22.173], [1.268, 6.269, 23.705], [8.269, 7.709, 22.173], [1.159, 6.764, 18.211], [6.511, 7.798, 18.051], [10.102, 0.256, 18.149], [1.79, 5.097, 15.081], [9.904, 6.917, 14.671], [10.019, 10.369, 23.279], [2.994, 9.259, 19.538], [7.859, 0.021, 19.172], [4.633, 5.196, 19.677], [3.02, 6.593, 21.891], [6.521, 10.372, 23.277], [10.021, 9.122, 21.691], [8.23, 8.068, 20.085], [6.554, 3.932, 19.586], [9.805, 7.858, 18.124], [1.268, 2.46, 22.182], [8.271, 2.462, 22.18], [3.018, 10.369, 23.277], [8.274, 3.827, 23.657], [8.257, 2.745, 19.94], [8.308, 5.271, 19.597], [3.018, 5.121, 23.282], [6.522, 1.343, 21.888], [4.566, 6.206, 16.187], [4.77, 6.269, 23.708], [8.272, 9.076, 23.649], [4.801, 6.612, 18.225], [3.018, 9.121, 21.69], [3.626, 9.1, 15.699], [0.466, 8.242, 14.648], [3.308, 4.91, 16.035], [1.114, 5.22, 12.519], [1.352, 7.848, 16.408], [8.407, 0.53, 16.176], [10.126, 5.383, 17.712], [8.898, 4.649, 13.768], [3.06, 7.663, 18.292], [4.503, 3.406, 13.26], [8.373, 6.256, 14.385], [2.29, 10.172, 17.658], [4.755, 1.641, 18.686], [5.081, 9.312, 13.261], [10.142, 4.131, 15.798], [4.156, 8.286, 9.311], [6.572, 3.649, 13.858], [6.405, 4.038, 16.101], [4.394, 7.705, 14.324], [8.3, 3.185, 16.55], [6.244, 2.396, 18.026]]}, "structure_after_r2SCAN": {"cell_angstrom": [10.5, 10.5, 29.0], "elements": "O Si Si Si O O O Si O O O O O O O Si O O Si Si O O Si O O Si O O Si O Si O Si O Si O O O Si O O O O O Si Si O O O Si O O O O Si O O Si O O O O O Si O Si O Si Si Si O O O O O Hf O Hf O O Hf Hf Hf Hf Hf O O O Hf O O O O Hf O Hf O O O O O O O O O O O O O Hf O Hf Hf O Hf Hf O O O O Hf Hf O O O Hf O O Hf O Hf Hf Hf O O O Hf O O O O Hf O O Al Al O O O O O O Y Al O Al O Y O O Y Y O O", "tags": "11101010011010101100010010001110100001111110111101101010100001010011101011112111111121212122222122121222122212212221111121112221112222112212212111111111111111111111", "positions_angstrom": [[0.732, 10.238, 14.969], [5.392, 9.022, 9.945], [3.169, 7.056, 9.175], [6.634, 8.382, 7.55], [7.053, 10.806, 12.363], [3.826, 2.789, 8.865], [8.202, 8.555, 11.604], [9.465, 2.589, 8.317], [0.504, 2.255, 7.854], [6.76, 7.114, 13.321], [2.136, 6.609, 7.951], [0.215, 10.23, 7.811], [5.622, 7.921, 11.1], [9.564, 5.928, 6.13], [5.117, 10.445, 10.608], [0.152, 10.073, 6.176], [0.404, 2.912, 11.618], [7.635, 3.711, 11.497], [8.408, 1.641, 5.881], [4.251, 2.934, 7.325], [5.741, 6.997, 7.551], [2.134, 5.467, 17.533], [5.97, 5.375, 7.472], [7.142, 5.053, 6.409], [7.336, 6.116, 10.91], [5.689, 0.572, 6.143], [8.088, 7.968, 7.006], [10.138, 7.206, 8.44], [10.337, 1.581, 10.859], [5.201, 4.117, 10.97], [6.72, 4.672, 10.541], [8.391, 1.663, 7.515], [3.897, 4.073, 9.956], [6.766, 9.087, 8.992], [2.854, 0.858, 6.188], [1.548, 0.157, 5.516], [4.211, 0.313, 5.473], [1.103, 0.933, 10.038], [0.919, 6.482, 9.086], [7.369, 6.398, 15.948], [3.906, 5.622, 9.454], [1.566, 7.756, 13.623], [2.696, 3.882, 11.05], [4.683, 4.481, 7.026], [1.734, 6.138, 13.498], [1.81, 9.658, 16.103], [8.686, 2.379, 13.622], [9.256, 2.218, 9.843], [3.076, 2.492, 6.263], [7.788, 3.651, 13.161], [0.636, 4.994, 9.749], [6.43, 4.784, 8.908], [1.875, 7.256, 10.204], [9.149, 4.119, 7.921], [7.012, 7.452, 11.769], [2.651, 0.53, 7.798], [3.335, 5.906, 13.277], [9.586, 7.378, 6.907], [9.504, 0.503, 5.482], [8.792, 3.213, 5.482], [6.974, 1.133, 5.292], [4.702, 1.68, 12.561], [6.045, 9.573, 6.637], [5.388, 0.282, 12.232], [5.433, 1.809, 7.179], [8.686, 4.574, 6.427], [9.128, 9.724, 13.803], [8.444, 9.996, 12.35], [1.096, 4.313, 11.17], [1.196, 0.878, 8.432], [9.622, 0.4, 11.65], [10.424, 8.464, 6.01], [0.159, 2.315, 15.918], [9.689, 3.265, 18.004], [0.921, 0.536, 19.724], [7.732, 7.005, 17.863], [9.484, 1.863, 21.74], [2.416, 4.501, 19.379], [4.256, 8.491, 19.905], [5.939, 5.677, 17.882], [0.754, 1.86, 18.17], [9.532, 4.64, 19.446], [9.412, 9.787, 19.395], [5.979, 9.654, 19.439], [5.984, 5.642, 23.128], [0.771, 3.22, 19.884], [4.235, 9.594, 23.493], [2.662, 2.788, 18.076], [4.235, 8.226, 22.022], [0.636, 8.51, 19.772], [2.48, 4.392, 21.542], [5.984, 7.11, 21.734], [9.487, 4.392, 21.545], [9.483, 5.641, 23.131], [2.482, 1.863, 21.737], [9.463, 1.063, 14.921], [4.231, 4.345, 23.493], [0.736, 9.591, 23.494], [0.756, 5.783, 19.631], [9.483, 7.111, 21.738], [4.247, 10.932, 18.982], [0.736, 4.344, 23.505], [0.733, 1.534, 23.555], [7.734, 1.537, 23.554], [4.296, 3.19, 19.954], [7.73, 6.789, 23.552], [5.991, 4.39, 21.545], [4.235, 1.535, 23.547], [3.896, 3.921, 15.353], [4.234, 2.976, 22.021], [5.991, 9.639, 21.539], [7.926, 2.037, 17.722], [0.733, 8.226, 22.02], [0.733, 6.787, 23.552], [7.734, 8.228, 22.02], [0.654, 7.222, 18.084], [6.003, 8.284, 17.905], [9.566, 0.74, 18.047], [1.397, 5.339, 14.909], [9.605, 7.167, 14.568], [9.484, 10.888, 23.125], [2.474, 9.754, 19.37], [7.3, 0.529, 19.035], [4.096, 5.679, 19.504], [2.486, 7.112, 21.738], [5.986, 10.891, 23.124], [9.486, 9.64, 21.538], [7.715, 8.561, 19.919], [6.041, 4.417, 19.45], [9.326, 8.346, 17.964], [0.733, 2.978, 22.029], [7.736, 2.98, 22.027], [2.483, 10.887, 23.124], [7.739, 4.346, 23.504], [7.736, 3.241, 19.802], [7.801, 5.768, 19.485], [2.483, 5.64, 23.129], [5.988, 1.862, 21.734], [4.092, 6.55, 16.071], [4.236, 6.788, 23.555], [7.737, 9.594, 23.495], [4.318, 7.091, 18.085], [2.483, 9.639, 21.537], [3.27, 9.387, 15.57], [0.123, 8.521, 14.51], [2.869, 5.227, 15.925], [0.879, 5.382, 12.335], [0.925, 8.241, 16.243], [7.956, 0.904, 16.076], [9.616, 5.848, 17.595], [8.587, 4.912, 13.829], [2.55, 8.1, 18.16], [4.212, 3.606, 13.195], [8.062, 6.548, 14.354], [1.815, 10.592, 17.439], [4.25, 2.13, 18.528], [4.854, 9.57, 13.108], [9.801, 4.393, 15.85], [4.1, 8.372, 9.13], [6.281, 3.844, 13.776], [5.971, 4.511, 15.992], [4.034, 8.005, 14.17], [7.834, 3.585, 16.361], [5.749, 2.889, 17.887]]}, "run_times": ["melt and quench of 2 cells with the learned potential PET-MAD, 64 runs (164 atoms): 1,967 to 5,320 s each on 4 vCPUs (AMD EPYC, Intel Xeon).", "r²SCAN relaxation, 128 runs (164 atoms): 101 to 835 s each on 16 vCPUs (AMD EPYC, Intel Xeon).", "HSE06 single point, 4 runs (164 atoms): 487 to 615 s each on 16 vCPUs (AMD EPYC)."]}